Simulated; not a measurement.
{"formula": "SrCuTeF", "space_group": "P4/nmm", "property": "point defect", "of": {"defect": "Li on Sr's site"}, "method": {"name": "HSE06 supercell at one k-point, with the atoms held where r²SCAN left them after a search in PBEsol, and corrected for its size", "program": "VASP 6.6.1, with our DFT code for the band gap and the permittivities, and pydefect 0.10.1 for the correction", "known_error": "Only two deep acceptors' levels were checked, which were 0.06 and 0.13 eV deeper than measured."}, "notes": ["Charges from +1 to −1 were calculated, in a supercell of 48 atoms whose images lie 9.5 Å apart. There, at one mean-value k-point, away from Γ, VASP relaxed seven defect structures with PBEsol, and then, with r²SCAN, the best at each charge that the defect held. A relaxation stops, often at its first step in the second functional, once it is predicted to gain under 4 meV more in the first or 8 meV in the second, and that gain is counted. One that runs out of steps may have up to 50 meV left. The size correction (after Kumagai and Oba) uses a static permittivity of 12.1 to 13.1 by axis.", "Only the nearest neighbours are listed, so longer bonds may be left out.", "The remaining notes are on the crystal's structure and ground state.", "r²SCAN puts Cu's and Ag's filled d levels too high, so such a compound's gap is typically 0.6 to 1.1 eV too narrow, and can close.", "With spin–orbit coupling a gap in r²SCAN is usually too narrow, so it needn't be nearer the real one than the gap without."], "caution": "Some of these results are doubtful; see the notes after them.", "values": {"host_band_gap_eV": 2.54, "stable_charges": [0, -1], "transition_levels": [{"charges": "0/-1", "above_valence_band_eV": 0.08, "below_conduction_band_eV": 2.46, "kind": "shallow acceptor"}]}, "structure": {"origin_choice": 2, "cell": {"a": 4.24, "c": 9.206}, "sites": [["Sr", "2c", 0.25, 0.25, 0.3542], ["Cu", "2a", 0.75, 0.25, 0], ["Te", "2c", 0.25, 0.25, 0.8262], ["F", "2b", 0.75, 0.25, 0.5]], "relaxed_in": "r²SCAN", "starting_structure": "a calculated one from the Materials Project"}, "ground_state": {"method": "r²SCAN", "program": "our DFT code", "energy_above_hull_meV_per_atom": 11, "magnetic_order": "none"}, "notes_on_the_results": {"notes": ["VASP then ran HSE06 on two of the defect's structures and on the perfect cell, with the atoms held. Those are the states that were stable in r²SCAN or might become so, and the hybrid hasn't tested any other charge. The valence-band top is the perfect cell's highest level, moved by r²SCAN's step from its k-point to the true top, and the gap of 2.5 eV is HSE06's by our DFT code. These values leave out spin–orbit coupling, which narrows the ground state's gap by 0.15 eV.", "As the Fermi level rises through the gap, the defect's charge goes from 0 to −1. (0/−1) is shallow: no deeper state of its hole was found, and a hydrogen-like model with a calculated band mass of 0.93 free-electron masses binds it by roughly 0.082 eV. No positive state was found to be stable in the gap.", "Counting from the valence-band top, the study from r²SCAN's energies, in the same gap, has (0/−1) shallow, about 0.082 eV from the valence-band top by a hydrogen-like model.", "At a charge of −1, it has 4 F at 2.08 to 2.11 Å, where Sr had 4 F at 2.51 Å and 4 Te at 3.43 Å (of which 4 Te are now 3.95 to 4.01 Å away), and lies 1.0 Å off the site.", "In HSE06 some of the charge is in a band at a charge of 0, so that state is left out.", "These further numbers aren't settled. A state at a charge of 0 isn't counted, since some of the charge is in a band. If it is counted, then by HSE06's own states, at 0 and −1, (0/−1) lies 0.25 eV above the valence-band top. The energy of so spread a hole depends on the cell. At its one k-point, the perfect crystal's highest filled level lies 0.10 eV below the valence-band top, and the hole gains up to 0.13 eV by exchange with itself.", "A shallow level's depth isn't the hybrid's own, since the model takes its mass and permittivity from the study in r²SCAN. HSE06 often makes so wide a gap too narrow, by a few tenths of an eV or, in the widest, by over 2 eV, so levels may lie further from one edge or both than is given, and one just inside the true gap may be missed."]}, "run_times": {"this_property": ["Our DFT code, r²SCAN single point (8 atoms, 64 k-points): 6 s on 4 vCPUs (AMD EPYC).", "Our DFT code, HSE06 single point (8 atoms, 64 k-points): 17 s on 16 vCPUs (AMD EPYC).", "Our DFT code, r²SCAN single point with band energies (8 atoms, 128 k-points, bands at 4 k-points): 9 s on 4 vCPUs (AMD EPYC).", "Our DFT code, r²SCAN DFPT Γ-point phonons, permittivity and Born charges with their ground state (8 atoms, 100 k-points, further k-points of its own for the field's response): 28 s on 16 vCPUs (AMD EPYC).", "pydefect, finite-size charge corrections, 7 runs: 2 to 3 s each on 4 vCPUs (AMD EPYC), summing to 16 s.", "Its runs, timed or not, include those on the perfect crystal, and the semilocal search for the defect's structures."]}}